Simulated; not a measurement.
{"formula": "MnAs4S7", "space_group": "C2/m", "property": "dielectric response", "method": {"name": "r²SCAN+rVV10 finite displacements for the vibrations and the Born charges, by forces and Berry phases, and PBEsol+U (U = 3.9 eV on Mn) perturbation theory for the electronic permittivity, at 0 K, in its magnetic order", "program": "dft", "known_error": "In our tests on magnetic insulators, nearly all with a U, PBEsol's electronic permittivity on its own structures was typically 17% above the measured one (17 crystals, whose mean errors ran from 5 to 40%), and in CrN, where it stood in as it does here, both permittivities were about 35% above those of one measured film, but no tested crystal was made of layers or chains."}, "notes": ["The indices and the reflectance, at normal incidence, hold well below the gap and above the vibrations, and the polarisability is by Clausius and Mossotti's relation. A single permittivity is a mean over directions, and the single index and the reflectance follow from the mean electronic permittivity. The principal indices are listed lowest first, and the birefringence is their spread.", "Tensors have x along a and y in the plane of a and b, and a Born tensor is that of the atom at its site's listed position, with a row for each direction of the field. An element's sites are numbered in the structure's order.", "The listed frequencies are harmonic, at Γ and transverse, with each degenerate set given once, and a negative one is imaginary. Stability away from Γ wasn't calculated.", "The remaining notes are on the crystal's structure and ground state.", "Without a U, the gap in r²SCAN+rVV10 of a compound with moments on an open d shell can be several times too narrow.", "r²SCAN+rVV10 can choose the wrong magnetic order, or give one to a crystal that really has none."], "caution": "Some of these results are doubtful; see the notes after them.", "values": {"static_permittivity": null, "electronic_permittivity": 18.1, "ionic_permittivity": null, "refractive_index": 4.26, "principal_refractive_indices": [3.047, 4.297, 5.155], "birefringence": 2.108, "reflectance_below_the_gap": 0.384, "electronic_polarisability_Å3_per_formula_unit": 50.8, "static_permittivity_tensor": null, "electronic_permittivity_tensor": [[18.4, 0, 0.84], [0, 26.6, 0], [0.84, 0, 9.36]], "born_charges_e": [{"site": "Mn", "mean": 2.53, "tensor": [[3.62, 0, -0.99], [0, 2.51, 0], [-0.65, 0, 1.45]]}, {"site": "As1", "mean": 6.93, "tensor": [[7.96, 0, 2.38], [0, 10.13, 0], [0.36, 0, 2.7]]}, {"site": "As2", "mean": 3.74, "tensor": [[2.7, 0, 0.48], [0, 6.11, 0], [0.86, 0, 2.4]]}, {"site": "S1", "mean": -5.83, "tensor": [[-6.74, 0, 0.51], [0, -9.76, 0], [0.78, 0, -0.99]]}, {"site": "S2", "mean": -2.69, "tensor": [[-2.06, 0, -0.51], [0, -4.48, 0], [-1.02, 0, -1.54]]}, {"site": "S3", "mean": -3.98, "tensor": [[-4.48, 0, -1.67], [0, -5.56, 0], [-0.09, 0, -1.9]]}, {"site": "S4", "mean": -2.34, "tensor": [[-2.55, 0, -0.44], [0, -2.58, 0], [-0.18, 0, -1.9]]}], "infrared_active_frequencies_cm-1": [-175, -99, 27, 30, 69, 91, 96, 121, 155, 188, 218, 227, 229, 266, 267, 296, 336, 363], "permittivity_that_each_adds": null, "other_optical_frequencies_cm-1": [58, 88, 100, 112, 122, 186, 190, 194, 195, 222, 240, 280, 308, 324, 345], "highest_polar_longitudinal_frequency_cm-1": 368}, "structure": {"cell": {"a": 12.317, "b": 3.622, "c": 11.679, "beta": 106.3}, "sites": [["Mn", "2a", 0, 0, 0], ["As", "4i", 0.1268, 0, 0.4483], ["As", "4i", 0.337, 0, 0.1481], ["S", "2d", 0, 0.5, 0.5], ["S", "4i", 0.0285, 0, 0.7968], ["S", "4i", 0.2638, 0, 0.6305], ["S", "4i", 0.348, 0, 0.9562]], "relaxed_in": "r²SCAN+rVV10", "starting_structure": "a guess, made by putting other elements into another crystal's structure, and relaxing or resizing it with learned potentials"}, "ground_state": {"method": "r²SCAN+rVV10", "program": "dft", "energy_above_hull_meV_per_atom": 66, "magnetic_order": "antiferromagnetic"}, "notes_on_the_results": {"notes": ["Perturbation theory here doesn't take r²SCAN with spin, so the electronic permittivity is PBEsol+U's, on the same structure. HSE06 gave no electronic permittivity. The response to a field didn't converge with the k-points of our usual mesh, and no finer one was run. So PBEsol stood in for HSE06, with a U of 3.9 eV on Mn. In our tests PBEsol+U's value was 8 to 34% above HSE06's in seven magnets, and 81% in one with a narrow gap, so it doesn't compare well with another crystal's in HSE06.", "Light that passes straight through the layers has indices of 4.280 and 5.155, which differ by 0.875.", "The static permittivity is too unsure to count as a result. A vibration at Γ is imaginary, at 175i cm⁻¹, so in r²SCAN+rVV10 the crystal would distort, unless zero-point motion or heat holds it. The ions' response holds only at a minimum. Moving the atoms along the vibration at 175i cm⁻¹ would lower the space group to C2. From the electrons and the real vibrations alone, the static permittivity would be 70.7 along b, and from 14.6 to 32.5 in the plane of a and c, with a mean of 39.3. That leaves out a polar vibration that came out imaginary or at zero, so a real crystal's value may be far higher for a field along that vibration's dipole.", "The lowest optical vibration's kinetic energy is 62% S and 38% As, and the highest one's 72% S and 26% As.", "By site, the lowest vibration's kinetic energy is 38% As1, 33% S1 and 29% S3.", "With so narrow a gap the electronic permittivity can be far off.", "The structure's symmetry forbids piezoelectricity.", "For comparison, the crystal was relaxed again and calculated wholly in PBEsol, with a U of 3.9 eV on Mn, without dispersion forces. Its volume there is 3.0% smaller. Its gap on the k-mesh is then 0.85 eV. That gives a mean electronic permittivity of 18.87 and no firm static one, with the lowest vibration at 125i cm⁻¹. That relaxation, and any run in PBEsol with phonons or Berry phases, count in this record's times, but not in its values.", "A separate calculation in HSE06, on the structure that is given, and free to go on to a finer k-mesh, gave a mean electronic permittivity of 14.23."]}, "run_times": {"this_property": ["r²SCAN+rVV10 finite-difference Γ-point phonons with their ground state (24 atoms, 96 k-points, spin-polarised): 29 min on 16 vCPUs (Intel Xeon).", "r²SCAN+rVV10 single point with Berry-phase polarisation, 25 runs (24 atoms, 300 k-points, spin-polarised): 73 s to 6.3 min each on 16 vCPUs, summing to 95 min.", "HSE06 single point (24 atoms, 20 k-points, spin-polarised): 76 s on 16 vCPUs (Intel Xeon).", "HSE06 DFPT permittivity and Born charges with their ground state (24 atoms, 20 k-points, spin-polarised): 94 min on 32 vCPUs (Intel Xeon).", "PBEsol+U single point, 3 runs (24 atoms, spin-polarised): from 14 s (40 k-points) to 26 s (120 k-points) on 16 vCPUs (Intel Xeon), summing to 57 s.", "PBEsol+U single point with band energies, 5 runs (24 atoms, spin-polarised): from 16 s (96 k-points, bands at 30 k-points) to 1.7 min (90 k-points, bands at 115 k-points) on 16 vCPUs, summing to 4.4 min.", "PBEsol+U DFPT permittivity and Born charges with their ground state (24 atoms, 96 k-points, spin-polarised): 31 min on 32 vCPUs (Intel Xeon).", "PBEsol+U relaxation, 2 runs (24 atoms, spin-polarised): 35 s (90 k-points, 5 steps) and 37 s (40 k-points, 11 steps) on 16 vCPUs (Intel Xeon).", "PBEsol+U DFPT Γ-point phonons, permittivity and Born charges with their ground state (24 atoms, 90 k-points, 360-point k-mesh for the density and further k-points of its own for the field's response, spin-polarised): 11 min on 32 vCPUs (Intel Xeon).", "Together these used 107 vCPU-hours."]}}